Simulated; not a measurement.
{"material": "amorphous Ge₀.₆Zr₀.₄O₂ on GaN", "family": "amorphous insulators on GaN and silicon carbide", "design": {"channel": "GaN", "host": "Ge", "guest": "Zr", "share": 0.4, "nitrogen": 0}, "what": "one cell of amorphous Ge₀.₆Zr₀.₄O₂", "formula": "Zr14Ge21O70", "method": "Quenched from the melt with the learned potential PET-MAD, which also gave the vibrations, and relaxed with its cell in r²SCAN (our DFT code). The gap with vibrations is from one snapshot, so its difference from the gap at rest is noisy. A gap is at Γ. It passes over one filled level for every 20 anions, and up to as many empty ones that are spread over fewer than ten atoms. The optical permittivity is from r²SCAN in VASP.", "check_against_measurements": {"summary": "Barriers for holes were compared with 18 photoemission values from three groups, mostly of simple oxides on GaN. A change of insulator within one group's values was 0.63 eV off, against 1.03 eV for predicting no change, but among the metal oxides alone it was hardly better than predicting no change. Barriers for electrons failed the same check (1.6 eV off, no better than no change), and oxynitrides, the interface's own dipole and the other properties are unchecked.", "properties": {"barrier for holes": {"bar": "missed, with an error in a change of 0.63 eV, where 0.5 was allowed and predicting no change gives 1.03", "least_change_taken_as_resolved": "0.65 eV"}}, "failed": {"barrier for electrons": "an error in a change of 1.63 eV, against a bar of 0.50 and 1.60 for predicting no change"}}, "known_limit": "Against 12 measured cases on GaN and SiC, ten of this method's conduction edges were within about 0.8 eV, as often high as low. MgO's was about 3 eV too low, and that of an oxide of Al and Ti 1.5 eV too high. So a change in the barrier for electrons between insulators was no better than predicting none.", "caveats": ["By our own rule, a cell is partly crystallised if its cations' strongest Bragg peak is over half a perfect crystal's. Glassy ones have 0.15 to 0.4 of it, and some lie between.", "The hybrid's gaps of these glasses can miss those of real films by about 2 eV either way. Silica's is 9.9 eV against a measured 8.9 (Afanas'ev and Stesmans, 2000), and MgO's barriers on GaN are 2.3 eV for holes and 0.1 for electrons, against a measured 1.2 and 2.8 (Supardan and colleagues, 2019)."], "quench_ps": 14.1, "partly_crystallised": false, "density_g_cm3": 3.972, "optical_permittivity_zz": 2.949, "gap_ev": {"r2scan": 4.271, "hse06": 5.421, "dielectric_dependent_pbe0": 7.098, "dielectric_dependent_pbe0_with_vibrations": 6.701}, "cations": {"Ge": {"anions_around": 4.238, "median_bond_angstrom": 1.758}, "Zr": {"anions_around": 6.071, "median_bond_angstrom": 2.114}}, "largest_force_left_ev_angstrom": 0.072, "structure_from_learned_potential": {"lattice_angstrom": [[11.799, 0.0, 0.0], [0.0, 11.799, 0.0], [0.0, 0.0, 11.799]], "sites_fractional": [["O", 0.0239, 0.7709, 0.003], ["O", 0.1445, 0.9947, 0.0345], ["O", 0.5253, 0.31, 0.887], ["O", 0.5064, 0.0028, 0.3291], ["O", 0.1043, 0.5346, 0.4804], ["O", 0.4125, 0.2755, 0.2953], ["Ge", 0.475, 0.122, 0.6208], ["Ge", 0.6312, 0.2817, 0.7897], ["Zr", 0.9904, 0.6291, 0.3659], ["Ge", 0.3112, 0.2971, 0.1804], ["Ge", 0.6392, 0.7877, 0.0656], ["Ge", 0.7011, 0.8138, 0.8056], ["Ge", 0.1717, 0.0566, 0.1621], ["O", 0.9151, 0.9737, 0.1218], ["O", 0.9083, 0.4742, 0.6692], ["O", 0.8313, 0.675, 0.36], ["Ge", 0.5585, 0.5368, 0.5138], ["O", 0.927, 0.9113, 0.8169], ["O", 0.3222, 0.9627, 0.4682], ["Zr", 0.0872, 0.2789, 0.341], ["O", 0.7956, 0.3365, 0.507], ["O", 0.7119, 0.5496, 0.5463], ["Zr", 0.6266, 0.5326, 0.2137], ["Ge", 0.0396, 0.4214, 0.918], ["O", 0.8915, 0.1361, 0.6443], ["O", 0.0377, 0.5306, 0.0167], ["O", 0.9407, 0.1043, 0.9094], ["O", 0.3986, 0.7916, 0.6148], ["O", 0.7276, 0.4269, 0.2936], ["O", 0.4487, 0.5688, 0.2105], ["Zr", 0.8789, 0.1111, 0.2129], ["Ge", 0.9307, 0.24, 0.9731], ["O", 0.7338, 0.8115, 0.9519], ["Zr", 0.9583, 0.7984, 0.6882], ["O", 0.8444, 0.2153, 0.0892], ["O", 0.2225, 0.8701, 0.7522], ["O", 0.6902, 0.4033, 0.7306], ["O", 0.2981, 0.1435, 0.1675], ["Ge", 0.2491, 0.7364, 0.6842], ["O", 0.4073, 0.5763, 0.4674], ["O", 0.2812, 0.3967, 0.4627], ["O", 0.7311, 0.1881, 0.8406], ["O", 0.8515, 0.8751, 0.5308], ["Zr", 0.23, 0.9814, 0.6292], ["O", 0.551, 0.0092, 0.5674], ["O", 0.5381, 0.3924, 0.4752], ["O", 0.944, 0.6733, 0.5538], ["Ge", 0.6437, 0.9556, 0.2883], ["O", 0.5619, 0.2254, 0.6717], ["O", 0.2049, 0.7947, 0.5412], ["Ge", 0.4236, 0.6437, 0.3323], ["O", 0.653, 0.9091, 0.1492], ["O", 0.2123, 0.1739, 0.384], ["Zr", 0.9936, 0.9323, 0.9835], ["O", 0.0474, 0.9211, 0.6038], ["O", 0.7011, 0.9537, 0.7619], ["O", 0.0903, 0.6953, 0.7301], ["O", 0.5105, 0.5582, 0.6551], ["O", 0.5682, 0.7454, 0.8101], ["O", 0.0479, 0.8313, 0.3757], ["Ge", 0.0125, 0.158, 0.5637], ["O", 0.4498, 0.5307, 0.9478], ["O", 0.2336, 0.9631, 0.2646], ["O", 0.0387, 0.29, 0.5056], ["O", 0.6562, 0.8496, 0.3945], ["O", 0.073, 0.2924, 0.9938], ["Ge", 0.7794, 0.4332, 0.6185], ["Zr", 0.2296, 0.8227, 0.3809], ["Ge", 0.8393, 0.374, 0.3692], ["Zr", 0.5037, 0.8745, 0.4849], ["O", 0.2465, 0.5887, 0.6271], ["O", 0.908, 0.2525, 0.3167], ["Ge", 0.4934, 0.7014, 0.6903], ["Zr", 0.8282, 0.0644, 0.7793], ["O", 0.0617, 0.141, 0.2156], ["Ge", 0.4107, 0.3287, 0.4391], ["O", 0.1918, 0.3624, 0.2304], ["Ge", 0.255, 0.5471, 0.4812], ["O", 0.987, 0.0674, 0.4358], ["O", 0.595, 0.4157, 0.0975], ["O", 0.4946, 0.7758, 0.035], ["Ge", 0.9788, 0.9235, 0.4706], ["O", 0.6845, 0.6658, 0.1349], ["O", 0.1342, 0.1189, 0.6356], ["Ge", 0.4905, 0.3993, 0.998], ["O", 0.7437, 0.061, 0.2995], ["O", 0.2535, 0.6454, 0.3571], ["O", 0.3602, 0.072, 0.6932], ["O", 0.7936, 0.7398, 0.7127], ["O", 0.4184, 0.1878, 0.4917], ["O", 0.5829, 0.6136, 0.3795], ["Zr", 0.349, 0.0882, 0.3446], ["O", 0.0587, 0.659, 0.2145], ["O", 0.4102, 0.7908, 0.3492], ["O", 0.8991, 0.3641, 0.8949], ["Zr", 0.382, 0.6771, 0.9605], ["Zr", 0.7622, 0.7271, 0.503], ["Ge", 0.0912, 0.6578, 0.0699], ["O", 0.3651, 0.3403, 0.0538], ["O", 0.2373, 0.6728, 0.0422], ["O", 0.3559, 0.6886, 0.7897], ["O", 0.1072, 0.4571, 0.7931], ["O", 0.9585, 0.4598, 0.3452], ["O", 0.5981, 0.7526, 0.5751], ["Zr", 0.058, 0.5421, 0.6522]]}, "structure_after_r2scan": {"lattice_angstrom": [[11.93, 0.206, 0.286], [0.206, 11.809, -0.016], [0.286, -0.016, 11.65]], "sites_fractional": [["O", 0.0447, 0.7726, 0.0019], ["O", 0.1625, 0.0013, 0.0279], ["O", 0.52, 0.3023, 0.8976], ["O", 0.5105, 0.0094, 0.3244], ["O", 0.108, 0.5303, 0.4709], ["O", 0.4128, 0.2792, 0.2944], ["Ge", 0.4777, 0.1294, 0.6219], ["Ge", 0.625, 0.2822, 0.7916], ["Zr", 0.9944, 0.6231, 0.362], ["Ge", 0.3103, 0.3049, 0.1855], ["Ge", 0.6318, 0.7805, 0.069], ["Ge", 0.6809, 0.8148, 0.8051], ["Ge", 0.1845, 0.0615, 0.158], ["O", 0.9379, 0.9741, 0.1155], ["O", 0.8967, 0.4732, 0.6734], ["O", 0.8361, 0.6699, 0.3565], ["Ge", 0.5544, 0.5432, 0.5168], ["O", 0.9185, 0.9026, 0.8265], ["O", 0.3243, 0.9701, 0.4681], ["Zr", 0.0805, 0.2817, 0.3432], ["O", 0.7882, 0.3348, 0.5162], ["O", 0.7063, 0.5509, 0.5466], ["Zr", 0.6288, 0.5251, 0.2151], ["Ge", 0.0437, 0.4157, 0.9077], ["O", 0.8973, 0.1157, 0.6461], ["O", 0.0447, 0.5326, 0.9976], ["O", 0.9491, 0.1027, 0.9016], ["O", 0.4086, 0.8445, 0.627], ["O", 0.7307, 0.4208, 0.2948], ["O", 0.4533, 0.5606, 0.2196], ["Zr", 0.891, 0.107, 0.2146], ["Ge", 0.9416, 0.2365, 0.9703], ["O", 0.7197, 0.787, 0.9447], ["Zr", 0.9379, 0.792, 0.6911], ["O", 0.8567, 0.2124, 0.0918], ["O", 0.1961, 0.8663, 0.7706], ["O", 0.6786, 0.4088, 0.7401], ["O", 0.305, 0.1516, 0.1643], ["Ge", 0.2138, 0.7289, 0.7005], ["O", 0.4049, 0.5904, 0.4758], ["O", 0.2889, 0.4053, 0.4671], ["O", 0.729, 0.1908, 0.8371], ["O", 0.8459, 0.8688, 0.5223], ["Zr", 0.2529, 0.9707, 0.6476], ["O", 0.5608, 0.0225, 0.5591], ["O", 0.538, 0.3995, 0.4731], ["O", 0.9414, 0.6657, 0.5538], ["Ge", 0.6478, 0.9575, 0.2796], ["O", 0.555, 0.2358, 0.6731], ["O", 0.2204, 0.7977, 0.5558], ["Ge", 0.4287, 0.6493, 0.3354], ["O", 0.6526, 0.9084, 0.1392], ["O", 0.2125, 0.1822, 0.3829], ["Zr", 0.0183, 0.9331, 0.9727], ["O", 0.0351, 0.9007, 0.6071], ["O", 0.695, 0.9566, 0.7724], ["O", 0.0683, 0.6858, 0.7377], ["O", 0.5041, 0.5752, 0.6589], ["O", 0.5429, 0.7611, 0.8102], ["O", 0.0592, 0.8158, 0.3787], ["Ge", 0.0184, 0.1393, 0.5619], ["O", 0.4656, 0.5369, 0.9396], ["O", 0.2412, 0.9688, 0.2645], ["O", 0.0344, 0.2764, 0.5129], ["O", 0.659, 0.8507, 0.3859], ["O", 0.0812, 0.2875, 0.9832], ["Ge", 0.7703, 0.4371, 0.6251], ["Zr", 0.2373, 0.8312, 0.3887], ["Ge", 0.8358, 0.37, 0.3763], ["Zr", 0.5058, 0.89, 0.4809], ["O", 0.2281, 0.5883, 0.6287], ["O", 0.9067, 0.2463, 0.3234], ["Ge", 0.4775, 0.722, 0.683], ["Zr", 0.8262, 0.0591, 0.7872], ["O", 0.0699, 0.1448, 0.2144], ["Ge", 0.4161, 0.3337, 0.4395], ["O", 0.1873, 0.3688, 0.2373], ["Ge", 0.2556, 0.5536, 0.4809], ["O", 0.9941, 0.0519, 0.4323], ["O", 0.5962, 0.4132, 0.0958], ["O", 0.4885, 0.7715, 0.0474], ["Ge", 0.979, 0.9097, 0.4715], ["O", 0.6811, 0.6629, 0.142], ["O", 0.1404, 0.0934, 0.6241], ["Ge", 0.4908, 0.4055, 0.0014], ["O", 0.7498, 0.0553, 0.2896], ["O", 0.2582, 0.6552, 0.358], ["O", 0.3668, 0.0759, 0.7021], ["O", 0.7721, 0.7411, 0.704], ["O", 0.4168, 0.194, 0.4949], ["O", 0.5838, 0.6163, 0.3801], ["Zr", 0.3493, 0.096, 0.3447], ["O", 0.064, 0.6405, 0.2063], ["O", 0.4143, 0.7968, 0.3504], ["O", 0.9044, 0.3623, 0.8972], ["Zr", 0.3922, 0.6831, 0.949], ["Zr", 0.7548, 0.7273, 0.4965], ["Ge", 0.1021, 0.6498, 0.0608], ["O", 0.3606, 0.3659, 0.0619], ["O", 0.2474, 0.6611, 0.0301], ["O", 0.3421, 0.6959, 0.7779], ["O", 0.1037, 0.4436, 0.7739], ["O", 0.9568, 0.4509, 0.3565], ["O", 0.5886, 0.7569, 0.5669], ["Zr", 0.0454, 0.5339, 0.6419]]}, "run_times": ["r²SCAN and HSE06 on the channel's crystal in our DFT code (4 atoms): 11 s on 16 vCPUs (Intel Xeon).", "melt, quench and vibrations of the glass with PET-MAD, 6 runs (105 atoms): 1,312 to 3,438 s each on 4 vCPUs (AMD EPYC, Intel Xeon).", "r²SCAN relaxation of the glass in our DFT code, 6 runs (105 atoms): 125 to 722 s each on 16 vCPUs (AMD EPYC, Intel Xeon).", "levels of the glass in our DFT code, once with HSE06 and twice with dielectric-dependent PBE0, 6 runs (105 atoms): 249 to 643 s each on 16 vCPUs (AMD EPYC, Intel Xeon).", "melt and quench of the insulator on the channel with PET-MAD, 10 runs (291 atoms): 781 to 3,903 s each on 16 vCPUs (AMD EPYC, Intel Xeon).", "r²SCAN relaxation of the stack in our DFT code, 10 runs (381 atoms): 329 to 921 s each on 16 vCPUs (AMD EPYC, Intel Xeon)."]}